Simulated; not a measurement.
{"formula": "LaTiO2N", "space_group": "P2_1", "property": "spontaneous polarisation and its reversal", "method": {"name": "r²SCAN, by the Berry phase along a path from a relaxed non-polar structure, at 0 K", "program": "The DFT code, with our own scripts for that structure, the path, the branch and the barrier", "known_error": "In our tests on 22 ferroelectric phases, the polarisation at 0 K was typically 28% from the one measured at finite temperature and usually too high, by half or more in all five with barriers under 5 meV per atom. At worst it was 6.6 times the measured one in SrBi₂Ta₂O₉ and 3.5 times in Sn₂P₂S₆, or 1.9 and 2.3 times other published values, which we took up only after seeing those misses. No measurement tests the barrier or the field."}, "notes": ["The polarisation is the change from the reference, a non-polar structure halfway to the reversed crystal, on the one branch that the Berry phase follows over 7 points of a path from there to the crystal, which are interpolated and not relaxed. It is the charge that this route carries, and one that moves other atoms, or turns whole molecules, can give another size or the opposite sign.", "The reference was relaxed with its symmetry held, and is given with its own axes, origin and order of sites.", "The reference is the top of the path. Another route could be easier.", "The ideal field comes from the path's steepest slope of the energy against the polarisation, with the whole crystal turning over at once. Real crystals switch at far lower fields, by moving the walls between domains, if they don't break down first.", "Of six far references that were found, DFT was given only the two that a learned potential, PET-OMat, chose after relaxing each itself. No value here is the potential's.", "References were sought only in the crystal's primitive cell. An antipolar order that needs a larger cell wasn't tried, and could lie far lower, even below the crystal.", "Beside a near reference, a far one is taken for the top of the polar well only where a firm path with a low barrier leads to it.", "The remaining notes are on the crystal's structure and ground state.", "The gap in r²SCAN is typically 20 to 30% too narrow, by our tests."], "caution": "Some of these results are doubtful; see the notes after them.", "values": {"spontaneous_polarisation_μC_per_cm2": 17.2, "switching_barrier_upper_bound_meV_per_atom": 39.3, "polar_well_depth_upper_bound_meV_per_atom": 39.3, "ideal_switching_field_upper_bound_MV_per_cm": 45.8, "its_components_along_the_axes_μC_per_cm2": {"b": 17.2}, "quanta_between_branches_μC_per_cm2": {"b": 36.2}, "shifts_along_the_polarisation_Å": {"La1": 0.21, "La2": 0.16, "Ti1": 0.18, "Ti2": 0.19, "O1": -0.19, "O2": 0.41, "O3": -0.08, "O4": -0.14, "N1": 0.28, "N2": 0.35}, "reference_band_gap_eV": 1.04, "reference_energy_above_the_crystal_meV_per_atom": 39.3, "reference_structure": {"space_group": "P2_1/m", "cell": {"a": 5.576, "b": 5.558, "c": 7.936, "beta": 90.15}, "sites": [["La", "2e", 0.2367, 0.25, 0.2608], ["La", "2e", 0.2471, 0.25, 0.7395], ["Ti", "2e", 0.7336, 0.25, 0.5035], ["Ti", "2e", 0.7508, 0.25, 0.9858], ["O", "2a", 0, 0, 0], ["O", "2b", 0.5, 0, 0], ["O", "2c", 0, 0, 0.5], ["O", "2e", 0.7717, 0.25, 0.2486], ["N", "2d", 0.5, 0, 0.5], ["N", "2e", 0.7605, 0.25, 0.7526]]}}, "structure": {"cell": {"a": 5.543, "b": 5.558, "c": 7.993, "beta": 90.44}, "sites": [["La", "2a", 0.2485, 0, 0.2416], ["La", "2a", 0.2477, 0.9918, 0.7572], ["Ti", "2a", 0.249, 0.4949, 0.5146], ["Ti", "2a", 0.2651, 0.497, 0.9973], ["O", "2a", 0.0482, 0.1778, 0.9869], ["O", "2a", 0.0518, 0.787, 0.4854], ["O", "2a", 0.2372, 0.4489, 0.2517], ["O", "2a", 0.4521, 0.1874, 0.5142], ["N", "2a", 0.2442, 0.5129, 0.7459], ["N", "2a", 0.4569, 0.7752, 0.0133]], "relaxed_in": "r²SCAN", "starting_structure": "a calculated one from the Alexandria database"}, "ground_state": {"method": "r²SCAN", "program": "dft", "energy_above_hull_meV_per_atom": 0, "magnetic_order": "none"}, "notes_on_the_results": {"notes": ["The shifts of the crystal's sites run from the reference to the crystal, and are measured from the mean of the O atoms. The largest shift in any direction is 0.52 Å, of O.", "The path has a gap at every point that was calculated.", "The search went on to far references, which take a large shear, or a shift of over 1.2 Å for some atom or 0.56 Å as a root mean square. Their paths' values are printed only for comparison, since a real crystal may well not switch by so long a route.", "A far one, in space group P2_12_12, lies 335 meV per atom above the crystal. Its unrelaxed path's barrier is 436 meV per atom, and it carries 35.3 μC/cm².", "A far one, in space group P2_12_12_1, lies 4.9 meV per atom below the crystal. Its unrelaxed path's barrier is 1632 meV per atom from the crystal's side and 1637 from that lower structure's, and it carries 146 μC/cm².", "A far reference lies below the crystal, so the crystal is at best metastable."]}, "run_times": {"this_property": ["r²SCAN relaxation, 2 runs (20 atoms, 36 k-points): 12 s (6 steps) and 13 s (2 steps) on 16 vCPUs (Intel Xeon).", "r²SCAN relaxation, 2 runs (20 atoms, 36 k-points): 46 s (13 steps) and 52 s (16 steps) on 4 vCPUs (AMD EPYC).", "r²SCAN single point (20 atoms, 150 k-points): 14 s on 16 vCPUs (Intel Xeon).", "r²SCAN single point, 2 runs (20 atoms): 29 s (144 k-points) and 64 s (150 k-points) on 4 vCPUs.", "r²SCAN single point with band energies, 3 runs (20 atoms, 36 k-points): from 12 s (bands at 91 k-points) to 30 s (bands at 73 k-points) on 16 vCPUs (Intel Xeon), summing to 66 s.", "r²SCAN single point with band energies, 4 runs (20 atoms, 36 k-points): from 9 s (bands at 5 k-points) to 15 s (bands at 11 k-points) on 4 vCPUs (AMD EPYC), summing to 49 s.", "r²SCAN single point with Berry-phase polarisation, 37 runs (20 atoms): from 11 s (180 k-points) to 49 s (210 k-points) on 16 vCPUs, summing to 16 min.", "r²SCAN single point with Berry-phase polarisation (20 atoms, 180 k-points): 27 s on 4 vCPUs (AMD EPYC).", "The learned potential PET-OMat, screening of polarisation-switching paths (20 atoms, 6 paths): 40 s on 4 vCPUs (AMD EPYC).", "Together these used 5.2 vCPU-hours."]}}